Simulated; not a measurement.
{"formula": "MoPd6In", "space_group": "P4/mmm", "property": "electric field gradients and quadrupole couplings", "method": {"name": "r²SCAN", "program": "our DFT code", "known_error": "In our tests on 74 crystals, none a known magnet or with a U, 83 quadrupole couplings lay typically 10% from the measured ones, but small ones can be far off, and in four salts with nearly degenerate d orbitals Fe's Mössbauer splittings were mostly 1.6 to 3 times too large."}, "notes": ["The gradients are for atoms at rest. Vzz is the tensor's principal value of largest size. A coupling is the size of eQVzz/h, for the isotope's tabulated quadrupole moment Q (Stone, IAEA, INDC(NDS)-0833, 2021). A site's number counts its element's sites in the structure's order.", "Spin–orbit coupling is left out, which can move the gradients at and beside In. In our tests it moved some heavy elements' by next to nothing, and Bi's in Bi₂Se₃ by over half.", "The gradients are those of the magnetic state, whose order, uneven filling of the orbitals or slight distortion can give a site a gradient or an asymmetry that the structure's symmetry forbids. Where it makes a site's atoms differ, the largest is given. An NQR line leaves out the hyperfine field of that order, which would split it.", "The remaining notes are on the crystal's structure and ground state.", "r²SCAN can give a metal moments that are too large, or that the real one lacks, and can choose the wrong order."], "caution": "Some of these results are doubtful; see the notes after them.", "structure": {"cell": {"a": 3.946, "c": 7.931}, "sites": [["Mo", "1a", 0, 0, 0], ["Pd", "1c", 0.5, 0.5, 0], ["Pd", "1d", 0.5, 0.5, 0.5], ["Pd", "4i", 0, 0.5, 0.2386], ["In", "1b", 0, 0, 0.5]], "relaxed_in": "r²SCAN", "starting_structure": "a calculated one from the Alexandria database"}, "values": {"sites": {"Mo": {"Vzz_1e21_V_per_m2": null}, "Pd1": {"Vzz_1e21_V_per_m2": -6.79, "asymmetry": 0.0, "isotope": "105Pd", "quadrupole_coupling_size_MHz": 108, "highest_NQR_line_MHz": 32.5}, "Pd2": {"Vzz_1e21_V_per_m2": -6.49, "asymmetry": 0.0, "isotope": "105Pd", "quadrupole_coupling_size_MHz": 104, "highest_NQR_line_MHz": 31.1}, "Pd3": {"Vzz_1e21_V_per_m2": -7.7, "asymmetry": 0.19, "isotope": "105Pd", "quadrupole_coupling_size_MHz": 123, "highest_NQR_line_MHz": 36.6}, "In": {"Vzz_1e21_V_per_m2": 1.3, "asymmetry": 0.0, "Vzz_axis": "along c", "isotope": "115In", "quadrupole_coupling_size_MHz": 24.2, "highest_NQR_line_MHz": 4.04}}}, "ground_state": {"method": "r²SCAN", "program": "our DFT code", "energy_above_hull_meV_per_atom": 28, "magnetic_order": "antiferromagnetic"}, "notes_on_the_results": {"notes": ["In 10²¹ V/m², Vzz comes out as −0.39 (asymmetry 0.00) at Mo. That isn't given as a value, since it changes much with the k-points.", "At In, a coarser mesh of k-points changes the gradient by 7%.", "By Löwdin's projections, In's p orbital along the axis of Vzz holds 0.72 electrons, and the two across it 0.68 each on average. These counts move charge from anions to cations, so they compare only between sites with like neighbours, and to about 0.03 electron. In our tests an imbalance of under 0.2 electron followed the gradient poorly.", "The gradient at Pd1, Pd2 and Pd3 is what is left of large parts that cancel. In our repeats of gradients over 0.3 × 10²¹ V/m² that passed our other checks, our DFT code's and VASP's sizes differed by over a quarter at 3 of 36 sites of Pd and 12 of 55 of Pt.", "At Pd1, Pd2 and Pd3, a coarser mesh of k-points may change the gradient by up to a quarter, or by 0.04 × 10²¹ V/m² where it is small."]}, "run_times": {"this_property": ["Our DFT code, r²SCAN single point with electric field gradients, 2 runs (16 atoms, spin-polarised): 39 s (392 k-points) and 55 s (768 k-points) on 16 vCPUs (AMD EPYC).", "Our DFT code, r²SCAN single point (16 atoms, 392 k-points, spin-polarised): 38 s on 16 vCPUs (AMD EPYC).", "Together these used 35 vCPU-minutes."]}}